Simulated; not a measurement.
{"formula": "K3Ba2WO6", "space_group": "P-1", "property": "effective masses", "method": {"name": "r²SCAN+U without spin–orbit coupling or phonons, as the bare bands' conductivity masses, averaged over each edge's carriers at 300 K", "program": "The DFT code and BoltzTraP2 26.3.1"}, "notes": ["A carrier's mass is the harmonic mean over directions.", "The distance to the next band is the least at one k-point, among the states within 0.1 eV of the edge.", "A density-of-states mass is that of one band with both spins which would hold as many carriers.", "Spin–orbit coupling on its heavy atoms can change the masses markedly.", "The moments are held in their order, which a real crystal may have lost at 300 K. Another order, even of nearly the same energy, can halve or double a heavy mass.", "These masses can depend strongly on the U, and with the same U two codes differed by a quarter in one of our tests. Real carriers in such a crystal may hop as small polarons, which are left out.", "Coordinates of k are in the reciprocal axes of the conventional cell.", "The remaining notes are on the crystal's structure and ground state.", "The gap in r²SCAN+U may be too narrow, but a U on Mo or W can also open a gap in a crystal that is really a metal.", "The magnetic orders were compared without spin–orbit coupling, which is strong on W, and can change which is lowest.", "r²SCAN+U can choose the wrong magnetic order, or give one to a crystal that really has none.", "A U can give moments to a compound with one d electron that really has none, as it does the metal SrVO₃, and VO₂, whose ions really pair.", "With a U, an order of the d orbitals can distort a crystal far more than it really does."], "caution": "Some of these results are doubtful; see the notes after them.", "structure": {"cell": {"a": 6.342, "b": 6.378, "c": 6.454, "alpha": 80.35, "beta": 70.77, "gamma": 60.8}, "sites": [["K", "1a", 0, 0, 0], ["K", "2i", 0.3567, 0.3042, 0.9963], ["Ba", "2i", 0.1695, 0.6666, 0.5005], ["W", "1f", 0.5, 0, 0.5], ["O", "2i", 0.1948, 0.2442, 0.6859], ["O", "2i", 0.2887, 0.0051, 0.3115], ["O", "2i", 0.4357, 0.7308, 0.6954]], "relaxed_in": "r²SCAN+U (U = 3 eV on W)", "starting_structure": "a calculated one from the Alexandria database"}, "values": {"electron_mass_mₑ": 0.68, "electron_masses_by_direction_mₑ": {"at 13° from the normal to the ab plane": 0.49, "at 11° from [110]": 0.77, "at 7° from [1−10]": 0.92}, "electron_density_of_states_mass_mₑ": 0.52, "effective_density_of_conduction_states_at_300_K_per_cm3": 9.5e+18, "conduction_bottom_at": "Γ", "distance_to_the_next_conduction_band_of_its_spin_eV": 0.8, "distance_to_the_conduction_bottom_of_the_other_spin_eV": 0.03, "hole_mass_mₑ": 17, "hole_masses_by_direction_mₑ": {"at 8° from [11−1]": 9.8, "at 17° from [101]": 22, "at 22° from [1−1−1]": 34}, "hole_density_of_states_mass_mₑ": 12, "effective_density_of_valence_states_at_300_K_per_cm3": 9.8e+20, "valence_top_at": "near k = (0.22, 0.11, −0.29)", "distance_to_the_next_valence_band_of_its_spin_eV": 2.16, "distance_to_the_valence_top_of_the_other_spin_eV": 2.19}, "ground_state": {"method": "r²SCAN+U", "program": "dft", "energy_above_hull_meV_per_atom": 77, "magnetic_order": "ferromagnetic", "kind_of_order_is_decided_in_this_method": false}, "notes_on_the_results": {"notes": ["The remaining notes are on the crystal's structure and ground state.", "The crystal's relaxation began in space group C2/m with 12 atoms in the primitive cell, and didn't keep that symmetry.", "The lowest calculated mixture of competing phases rests on the fitted energy of W, with which that metal's compounds are usually off by 0.1 eV for each of its atoms, and seldom by over 0.3. Alloys and other metal-rich compounds of W are left out in r²SCAN+U, and one of them might lower the mixture.", "The magnetic order is undecided, since the lowest states are too close to rank with confidence."], "on_the_method": {"known_error": "We have no test on magnets or on bands as narrow as its holes', whose masses depend strongly on the functional and the U, and whose real carriers often hop as small polarons."}}, "run_times": {"this_property": ["r²SCAN+U single point with band energies, 6 runs (12 atoms, 210 k-points, spin-polarised): from 21 s (bands at 1 k-point) to 1.8 min (bands at 320 k-points) on 16 vCPUs (Intel Xeon), summing to 4.5 min.", "BoltzTraP2, band interpolation and Boltzmann transport (12 atoms, 3 bands, 675 irreducible k-points): 10 s on 4 vCPUs (Intel Xeon).", "Together these used 73 vCPU-minutes."]}}